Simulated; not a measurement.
{"material": "amorphous SiO₂/largely crystalline HfO₂ with an oxide layer of 50% Ga and 50% Tc", "family": "dipole layers between amorphous silica and largely crystalline hafnia", "design": {"dopant": "Ga", "codopant": "Tc", "share": 50}, "added_cations_1e14_per_cm2": {"Ga": 3.63, "Tc": 3.63}, "method": "Learned potentials made this structure. NEP89 quenched the two films, and PET-MAD relaxed them, and then, with every mass set to 25 u, melted the middle of the stack at 5000 K, held it at 3200 K for 4.5 ps, cooled it to 1400 K in 9 ps and then to 100 K, and relaxed it. r²SCAN at 500 eV (PAW, Γ point, dipole correction) then relaxed it for up to 12 steps, towards 0.12 eV/Å. Atoms tagged 0 stayed where the potentials put them, and those tagged 2 moved as one body. The undoped stacks' and crystalline oxides' values were calculated beforehand in the DFT code, with the same PAW files. A threshold shift is the vacuum step of a blank, which is the same stack with a layer of HfO₂, less this stack's. In trials with Tc alone, no chain of bonds joined the silica to the hafnia in 8 of 11 cells. The shift of such a cell is that of two separate faces with the oxide between them, and not of a bonded gate stack.", "check_against_measurements": "This method missed its check: for six elements, differences between mean shifts were 0.32 V off, where 0.25 was allowed and predicting no change gives 0.44. That supports a large change's direction, and not its size. The other quantities are unchecked. No measured shift was compared for Ga. No measured shift was compared for Tc.", "limits": "There is no silicon channel, gate metal or fixed charge, and the layer was put at the interface by hand. The potentials have no explicit long-range electrostatics. PET-MAD's energies favour large dipoles more than r²SCAN's do, so it probably exaggerates differences between layers. The slab's free faces can set its gap. The melt's height is fixed by an assumed volume for each oxide, which the added thickness mostly repeats.", "note": "This is one small glass. Its step scatters from glass to glass by 0.6 to 1.2 V, depending on the layer, so only the mean of many is a prediction. A state's shares are as the DFT code divides it among the atoms, and another division would give other shares.", "zero_of_the_shifts": "The blank only adds HfO₂ to HfO₂, which should shift nothing, yet its vacuum step lies 0.26 ± 0.05 V from that of the stack with no layer, for an unknown cause. So the zero of these shifts is unsure by about that much, and those from the blank were mostly more negative than the measured ones. This layer's mean shift is negative from the blank and positive from the stack with no layer, so the calculation doesn't show which way it moves a threshold.", "threshold_shift_of_all_cells_V": {"mean": -0.066, "standard_error": 0.079, "cells": 108, "mean_from_the_stack_with_no_layer": 0.228}, "left_out_of_the_mean_because": "the gap was under 0.2 eV", "r2SCAN": {"vacuum_step_hafnia_less_silica_eV": -2.134, "slab_gap_eV": 0.023, "highest_filled_state_shares": {"O": 0.96, "Si": 0.04, "Hf": 0.0, "Tc": 0.0, "Ga": 0.0}, "lowest_empty_state_shares": {"O": 0.46, "Si": 0.0, "Hf": 0.02, "Tc": 0.51, "Ga": 0.01}, "threshold_shift_V": 1.031, "largest_force_left_eV_per_angstrom": 0.108, "dopants": {"Ga": {"effective_coordination_number": 3.81, "oxygen_bond_angstrom": 1.835, "share_of_its_oxygens_on_Si": 0.29, "share_of_its_oxygens_on_Hf": 0.43}, "Tc": {"effective_coordination_number": 3.9, "oxygen_bond_angstrom": 1.736, "share_of_its_oxygens_on_Si": 0.06, "share_of_its_oxygens_on_Hf": 0.41}}, "Si_O_Si_bridges": 45, "oxygens_on_one_Si": 6, "O_O_bonds": 0}, "structure_from_the_learned_potentials": {"cell_angstrom": [10.5, 10.5, 30.0], "elements": "O Si O Si O O Si Si O Si O Si O O O O Si O O O O Si Si O O O Si O O O O O Si O O O O Si O O O O Si O O Si Si Si O O O Si O O Si O O O O O O Si Si O O O O O Si Si Si Si O O O O O Hf O Hf O Hf O O O O Hf O O O Hf O O O Hf Hf O O O O O Hf O O O Hf O O O O O Hf Hf Hf Hf Hf Hf O O Hf O O O O Hf Hf O Hf O O Hf O Hf O O O O Hf Hf Hf O O O O O O O O O O O O O O Tc Tc O O Tc Ga O O Ga O O Ga O O Ga Tc O O", "tags": "1100011110000011101010000110011010101000100101000000110010011111111111001212111211112212122112111112212212221221121221222122121222221111221212111111111111111111111111111111", "positions_angstrom": [[2.858, 9.862, 12.583], [7.026, 2.789, 10.729], [5.775, 4.204, 5.322], [0.482, 7.724, 5.965], [7.397, 4.171, 7.332], [2.975, 3.496, 9.596], [6.75, 10.422, 11.172], [4.098, 8.932, 12.053], [5.977, 3.71, 11.489], [7.151, 4.893, 5.885], [1.87, 5.605, 8.2], [2.647, 4.184, 8.211], [4.549, 8.046, 6.223], [10.038, 4.964, 7.196], [6.501, 2.487, 9.271], [7.481, 5.399, 9.886], [6.317, 6.466, 9.622], [0.224, 9.252, 5.421], [7.257, 7.824, 9.698], [6.677, 8.81, 7.336], [7.04, 1.427, 11.591], [1.114, 0.074, 5.873], [10.056, 5.0, 5.565], [2.691, 8.866, 8.126], [0.391, 0.531, 7.242], [0.843, 3.167, 11.025], [2.489, 3.24, 11.096], [0.072, 7.45, 7.541], [1.223, 1.496, 5.092], [10.069, 5.555, 9.66], [0.569, 0.701, 11.906], [8.544, 4.627, 5.061], [2.338, 8.705, 9.7], [0.797, 4.043, 5.085], [2.965, 1.796, 11.648], [3.434, 2.932, 5.376], [6.939, 10.283, 9.591], [5.918, 7.465, 6.854], [4.088, 4.281, 7.475], [10.306, 6.548, 5.083], [4.544, 7.972, 13.231], [8.363, 1.619, 7.426], [0.286, 5.98, 8.221], [8.579, 3.297, 10.348], [2.669, 10.062, 5.927], [9.011, 3.699, 13.282], [9.507, 0.617, 8.049], [7.537, 9.067, 8.682], [5.611, 6.534, 8.146], [2.092, 7.518, 5.913], [8.942, 9.605, 8.154], [4.738, 3.371, 6.279], [7.982, 9.558, 11.96], [9.849, 1.2, 9.629], [7.131, 2.637, 7.816], [1.788, 3.089, 7.338], [8.932, 4.96, 12.18], [5.706, 2.26, 7.049], [6.842, 6.506, 5.917], [7.703, 3.49, 14.269], [3.663, 8.293, 10.626], [10.246, 1.901, 11.119], [4.924, 4.886, 11.858], [5.215, 6.092, 10.762], [3.353, 4.386, 11.883], [1.132, 7.713, 9.944], [5.379, 9.909, 11.763], [2.146, 10.293, 10.087], [2.12, 0.401, 11.576], [8.879, 4.911, 10.523], [1.808, 2.898, 5.701], [3.081, 8.616, 6.561], [1.874, 9.471, 17.454], [2.016, 8.993, 24.935], [5.438, 0.242, 21.281], [5.516, 8.991, 24.931], [9.176, 7.314, 19.485], [0.131, 6.287, 20.657], [8.918, 5.562, 21.346], [3.767, 2.594, 24.497], [1.141, 7.771, 19.645], [3.813, 1.45, 20.845], [4.916, 2.608, 19.709], [3.621, 0.598, 16.546], [3.769, 4.063, 23.106], [7.269, 4.062, 23.115], [4.883, 1.884, 17.865], [2.025, 6.55, 24.88], [2.047, 10.483, 21.243], [0.266, 4.066, 23.119], [7.266, 2.589, 24.502], [7.04, 8.519, 20.49], [8.542, 9.523, 17.589], [9.016, 6.549, 24.887], [3.887, 6.251, 20.765], [0.289, 1.16, 20.761], [8.044, 1.719, 19.071], [3.978, 8.315, 17.966], [0.897, 4.493, 16.659], [2.02, 3.742, 24.927], [7.271, 1.337, 22.916], [2.537, 9.211, 19.544], [3.775, 6.592, 22.921], [0.259, 1.34, 22.921], [1.335, 6.192, 14.442], [5.519, 5.181, 23.403], [0.264, 9.312, 23.121], [7.27, 6.59, 22.924], [9.541, 2.882, 20.761], [3.765, 9.312, 23.114], [9.015, 3.741, 24.935], [5.013, 5.628, 17.515], [1.967, 3.895, 19.265], [3.768, 7.843, 24.508], [1.633, 1.032, 17.567], [0.266, 7.845, 24.515], [9.017, 5.182, 23.411], [7.896, 10.043, 14.806], [5.518, 1.298, 24.867], [7.267, 7.842, 24.511], [3.766, 1.337, 22.915], [3.827, 8.137, 20.528], [7.269, 9.309, 23.117], [5.518, 6.548, 24.881], [10.127, 8.611, 18.302], [0.265, 2.594, 24.505], [6.474, 1.477, 16.406], [5.518, 10.425, 23.398], [0.269, 6.592, 22.929], [9.015, 8.993, 24.939], [2.015, 10.429, 23.404], [5.514, 3.74, 24.928], [7.304, 6.587, 20.522], [6.047, 0.177, 18.538], [5.567, 6.584, 15.944], [0.38, 2.347, 18.741], [2.015, 1.302, 24.872], [9.015, 10.429, 23.405], [7.115, 10.415, 20.293], [2.02, 5.182, 23.405], [2.027, 5.396, 21.174], [9.013, 1.299, 24.878], [7.988, 4.472, 19.232], [5.632, 5.526, 21.31], [9.907, 8.521, 13.773], [0.584, 1.49, 16.04], [9.05, 0.152, 21.157], [0.206, 4.845, 19.272], [5.712, 3.773, 17.05], [3.045, 8.538, 15.261], [2.865, 2.734, 17.805], [0.474, 10.358, 19.147], [0.24, 7.28, 16.789], [5.567, 9.357, 16.063], [1.351, 6.09, 16.094], [3.847, 9.276, 16.51], [2.977, 6.175, 16.63], [5.297, 5.262, 13.362], [9.029, 3.156, 19.078], [5.49, 6.808, 14.179], [8.835, 3.253, 16.975], [7.353, 7.493, 13.854], [7.032, 10.292, 16.937], [3.382, 0.538, 19.079], [2.06, 2.574, 20.75], [7.203, 3.118, 15.969], [6.1, 6.372, 18.906], [9.313, 2.326, 12.444], [10.312, 3.084, 15.834], [8.302, 8.912, 13.605], [10.244, 3.966, 14.293], [3.503, 5.238, 18.998]]}, "structure_after_r2SCAN": {"cell_angstrom": [10.5, 10.5, 30.0], "elements": "O Si O Si O O Si Si O Si O Si O O O O Si O O O O Si Si O O O Si O O O O O Si O O O O Si O O O O Si O O Si Si Si O O O Si O O Si O O O O O O Si Si O O O O O Si Si Si Si O O O O O Hf O Hf O Hf O O O O Hf O O O Hf O O O Hf Hf O O O O O Hf O O O Hf O O O O O Hf Hf Hf Hf Hf Hf O O Hf O O O O Hf Hf O Hf O O Hf O Hf O O O O Hf Hf Hf O O O O O O O O O O O O O O Tc Tc O O Tc Ga O O Ga O O Ga O O Ga Tc O O", "tags": "1100011110000011101010000110011010101000100101000000110010011111111111001212111211112212122112111112212212221221121221222122121222221111221212111111111111111111111111111111", "positions_angstrom": [[3.08, 9.932, 12.523], [7.077, 2.854, 10.719], [5.775, 4.204, 5.322], [0.482, 7.724, 5.965], [7.397, 4.171, 7.332], [3.059, 3.566, 9.611], [6.915, 10.486, 11.127], [4.302, 8.975, 12.004], [6.02, 3.746, 11.501], [7.151, 4.893, 5.885], [1.87, 5.605, 8.2], [2.647, 4.184, 8.211], [4.549, 8.046, 6.223], [10.038, 4.964, 7.196], [6.521, 2.514, 9.281], [7.513, 5.465, 9.851], [6.313, 6.499, 9.62], [0.224, 9.252, 5.421], [7.228, 7.868, 9.728], [6.677, 8.81, 7.336], [7.137, 1.49, 11.578], [1.114, 0.074, 5.873], [10.056, 5.0, 5.565], [2.691, 8.866, 8.126], [0.391, 0.531, 7.242], [0.945, 3.172, 10.948], [2.58, 3.314, 11.109], [0.072, 7.45, 7.541], [1.223, 1.496, 5.092], [10.115, 5.673, 9.66], [0.726, 0.704, 11.861], [8.544, 4.627, 5.061], [2.513, 8.865, 9.717], [0.797, 4.043, 5.085], [3.079, 1.904, 11.72], [3.434, 2.932, 5.376], [6.924, 10.325, 9.539], [5.918, 7.465, 6.854], [4.088, 4.281, 7.475], [10.306, 6.548, 5.083], [4.598, 7.88, 13.116], [8.363, 1.619, 7.426], [0.286, 5.98, 8.221], [8.603, 3.382, 10.319], [2.669, 10.062, 5.927], [9.394, 3.867, 13.135], [9.507, 0.617, 8.049], [7.537, 9.067, 8.682], [5.611, 6.534, 8.146], [2.092, 7.518, 5.913], [8.942, 9.605, 8.154], [4.738, 3.371, 6.279], [8.331, 9.733, 11.7], [9.869, 1.21, 9.635], [7.131, 2.637, 7.816], [1.788, 3.089, 7.338], [9.153, 5.101, 12.069], [5.706, 2.26, 7.049], [6.842, 6.506, 5.917], [8.178, 3.886, 14.214], [3.919, 8.46, 10.513], [10.384, 1.892, 11.08], [4.984, 4.928, 11.898], [5.254, 6.125, 10.792], [3.407, 4.463, 11.928], [1.302, 7.985, 10.233], [5.69, 9.844, 11.901], [2.406, 10.475, 10.04], [2.303, 0.485, 11.562], [8.915, 4.985, 10.462], [1.808, 2.898, 5.701], [3.081, 8.616, 6.561], [2.679, 9.982, 17.293], [2.811, 9.49, 24.746], [6.205, 0.725, 21.112], [6.311, 9.488, 24.742], [9.967, 7.811, 19.289], [0.924, 6.784, 20.461], [9.716, 6.063, 21.149], [4.562, 3.091, 24.308], [1.919, 8.291, 19.481], [4.595, 1.941, 20.678], [5.684, 3.113, 19.558], [4.38, 1.083, 16.36], [4.564, 4.56, 22.918], [8.063, 4.559, 22.927], [5.637, 2.341, 17.734], [2.82, 7.048, 24.691], [2.838, 10.975, 21.052], [1.061, 4.563, 22.93], [8.06, 3.086, 24.313], [7.843, 9.012, 20.324], [9.34, 9.998, 17.395], [9.81, 7.046, 24.698], [4.669, 6.762, 20.587], [1.07, 1.665, 20.57], [8.827, 2.216, 18.914], [4.672, 8.683, 17.751], [1.519, 4.95, 16.304], [2.815, 4.239, 24.738], [8.065, 1.834, 22.727], [3.32, 9.712, 19.386], [4.569, 7.089, 22.732], [1.054, 1.837, 22.732], [1.927, 6.674, 14.167], [6.314, 5.678, 23.215], [1.059, 9.809, 22.933], [8.064, 7.087, 22.736], [10.354, 3.393, 20.576], [4.56, 9.809, 22.926], [9.809, 4.238, 24.746], [5.763, 6.112, 17.355], [2.758, 4.393, 19.116], [4.562, 8.34, 24.319], [2.406, 1.555, 17.383], [1.061, 8.342, 24.326], [9.811, 5.679, 23.222], [8.568, 9.939, 14.552], [6.312, 1.795, 24.678], [8.061, 8.339, 24.322], [4.56, 1.834, 22.727], [4.627, 8.645, 20.339], [8.063, 9.806, 22.928], [6.313, 7.045, 24.692], [10.92, 9.1, 18.116], [1.06, 3.091, 24.316], [7.214, 1.884, 16.294], [6.312, 10.922, 23.209], [1.063, 7.09, 22.741], [9.809, 9.49, 24.75], [2.81, 10.926, 23.215], [6.309, 4.237, 24.739], [8.1, 7.078, 20.318], [6.832, 0.63, 18.439], [6.258, 6.982, 15.713], [1.184, 2.847, 18.571], [2.809, 1.799, 24.683], [9.81, 10.926, 23.216], [7.905, 10.912, 20.178], [2.814, 5.679, 23.216], [2.815, 5.88, 20.985], [9.807, 1.796, 24.689], [8.785, 4.985, 19.054], [6.417, 6.038, 21.105], [10.278, 8.296, 13.2], [1.359, 1.938, 15.846], [9.858, 0.638, 20.988], [1.02, 5.365, 19.05], [6.446, 4.227, 16.976], [3.78, 9.065, 15.092], [3.638, 3.242, 17.631], [1.25, 10.86, 18.953], [1.047, 7.757, 16.599], [6.308, 9.808, 15.974], [2.045, 6.531, 15.809], [4.584, 9.755, 16.364], [3.69, 6.545, 16.272], [5.409, 5.295, 13.4], [9.809, 3.657, 18.89], [5.83, 6.914, 13.979], [9.591, 3.688, 16.807], [7.61, 7.576, 13.368], [7.781, 10.72, 16.852], [4.196, 1.028, 18.898], [2.845, 3.063, 20.587], [7.889, 3.552, 15.931], [6.899, 6.885, 18.681], [9.479, 2.41, 12.385], [10.983, 3.463, 15.569], [8.727, 8.891, 13.232], [10.777, 4.126, 13.944], [4.254, 5.781, 18.8]]}, "run_times": ["melt and quench of 2 cells with the learned potential PET-MAD, 64 runs (172 atoms): 3,094 to 6,171 s each on 4 vCPUs (AMD EPYC, Intel Xeon).", "r²SCAN relaxation, 128 runs (172 atoms): 133 to 1,219 s each on 16 vCPUs (AMD EPYC, Intel Xeon).", "HSE06 single point, 4 runs (172 atoms): 680 to 1,584 s each on 16 vCPUs (AMD EPYC, Intel Xeon)."]}